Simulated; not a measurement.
{"stack_from_the_bottom_up": "Ni2Al3(11-20) | about 7.5 F atoms per nm² | Ni2Al3(11-20)", "subject": "The electrical resistance and the adhesion of a join that holds foreign atoms, such as an etch, a precursor or the air leaves, as at the floor of a via in a chip's wiring.", "series": ["Conductors on both sides of about 7.5 F atoms per nm² (what changes is the conductor)", "About 7.5 foreign atoms per nm² between two crystals of Ni2Al3(11-20) (what changes is their element)"], "method": {"structure": "Plane-wave PAW r²SCAN in our DFT code, at 0 K, with a smooth cutoff centred on 570 eV and no spin–orbit coupling. The slab has 105 atoms and 68 Å², with vacuum beyond it and a dipole correction. Its crystals share one plane lattice, at which each bulk was relaxed along the normal. Each lead's outer planes keep that bulk's spacing, and the upper ones move as one block. The rest was relaxed with 12 k-points in the plane and 0.2 eV of Gaussian smearing, without spin.", "search": "The learned potentials PET-MAD-XS and PET-MAD proposed forms, in 2,070 relaxations and short anneals. Those varied each crystal's translation and twin, the foreign atoms' places, those of a compound's unlike atoms, and the number of each lead's atoms at its face (by whole formula units), which come from or go to its bulk. The first, independent searches ended 0.00, 0.03, 0.06 and 0.13 J/m² over PET-MAD's lowest, and others went on from their forms, so a lower one may well exist. r²SCAN relaxed 14 forms, and the lowest that kept both leads' crystals whole is given. The faces, their orientation and the repeat were chosen, and the foreign atoms were kept at the join and from forming a gas's molecules, so their loss wasn't tried.", "resistance": "Landauer transmission at zero bias between two semi-infinite perfect crystals, from plane-wave PAW DFT in our DFT code, in r²SCAN, PBEsol and LAK (the meta-GGA of Lebeda, Aschebrock and Kümmel), all on one structure. The junction's potential comes from a slab of 205 atoms, with about 15 Å or more of each crystal, k-points that span 38 Å or more, a Gaussian smearing of 0.1 eV and no search for lower electronic states. Each crystal's potential comes from a bulk run of its own. The plane waves fade out smoothly around 570 eV in r²SCAN, 510 eV in PBEsol and 570 eV in LAK. The conductance per area, G, is averaged over the electrons' energies at 300 K, with the atoms at rest, and is summed over 74 inequivalent k-points in r²SCAN, on a fixed mesh of 12×12. With G₁ and G₂ the perfect crystals' ballistic conductances, the specific resistance is 1/G − (1/G₁ + 1/G₂)/2, a formula that takes the arriving electrons' directions to be randomised. 1 fΩ m² is 10⁻¹⁵ Ω m².", "adhesion": "The work of separation is the least that was found for a cut at the join, with the foreign atoms free to take any place on either face, so a fast crack may need more. The leads' atoms only relax after each such move, though that can rebuild a face. None comes from or goes to the bulk on parting, so the faces keep any vacancies of the join. The potentials relaxed 691 partings, and r²SCAN their best 6. Those came from two independent searches, whose works differed by 0.01 J/m² (0.7%). They tried other places for the foreign atoms only in cuts that ran among them or within about a plane of the nearest, though then from any depth, and only relaxed the other cuts. Each half keeps the stack's plane lattice, and was shaken and relaxed by r²SCAN, with no other search for reconstructions. The energies are single points with 26 k-points and 0.15 eV of smearing, extrapolated to none, each with a search for lower electronic states, which tries other magnetic orders in r²SCAN only. PBEsol and RPBE use r²SCAN's structures, scaled evenly to their own mean volume of the two leads."}, "checks_and_errors": {"resistance": "This method missed its lab check. On sharp joins of 27 pairs of elemental metals, the main method differed from the resistances measured in cold, mostly sputtered multilayers by a factor of 1.8 on average, with 16 too high, and several off by over threefold. A magnet counted by a quarter of the sum of its two spins' resistances. Without the 4 pairs that mix most in those samples the mean factor was 1.6. Where two pairs' measurements differ by over 75%, it ordered them rightly 83% of the time. Through a layer of h-BN it was many orders of magnitude under the one measurement, whose transferred sheet may not have been in clean contact. We found no usable measurement for a conducting liner, a residue or a compound's join. As a second code, SIESTA with TBtrans repeated 88 of our smaller junctions in PBEsol, on the same structures and by the same formula. Of those, 53 had a liner or residue, and 81 were drawn at random. It gave no result on 2 more. It hadn't finished 2 more. Our DFT code's whole resistance differed from SIESTA's by a median 1.9%, and by at most 17%.", "adhesion": "Works of adhesion missed our lab check, on 12 similar pairs, nearly all with Cu. Clean cells at 0 K differed from the measurements, most of which were made hot, by 99% of their size on average (10 too high).", "our_tests_of_these_stacks": "In 12 stacks, longer leads with refined k-points moved the resistance by under 4%, but by 9% through graphene. In eight, denser k-points moved the work by under 1%. The structure is far less sure. Nearly tied forms have differed twofold in resistance. In ten such joins a repeat of 1.6 to 2 times the area, with nearly the same amount, changed the resistance by a median 11% and by up to 33%. It changed the work by a median 11% and by up to 43%, except that the weakest join's doubled. Those changes include any misses of the searches. In 12 drawn at random, a search of twice the effort from another seed ended over 0.01 J/m² lower twice and higher twice, by up to 0.09 J/m² (about 4% of a typical work). ", "limits": "A join with foreign atoms is in the lowest form that was found with the conductors' faces free to rearrange, and not as a process would leave it. Leads of one conductor are aligned or twinned, so their clean join has no ordinary grain boundary and little or no resistance, whereas two conductors' has its own. The repeat is too small for wide islands. Semilocal functionals can make an oxide or a halide conduct too well."}, "layers_in_r²SCAN": {"lower Ni2Al3": {"crystal": "D513", "surface_cells": 2, "principal_strains_in_the_plane_percent": [0.0, 0.0], "strain_along_the_normal_percent": 0.0}, "F": {"atoms": {"F": 5}, "atoms_per_nm2": 7.4, "range_of_their_heights_A": 2.26}, "upper Ni2Al3": {"crystal": "D513", "surface_cells": 2, "principal_strains_in_the_plane_percent": [0.0, 0.0], "strain_along_the_normal_percent": 0.0, "least_angle_between_its_closest_rows_and_those_of_the_crystal_below_deg": 0}, "the_conductor's_atoms_at_the_join_beyond_two_perfect_faces": 0}, "resistance": {"by_method": {"r²SCAN": {"specific_resistance_fOhm_m2": 1.48, "conductance_per_fOhm_m2": 0.3078, "perfect_crystal's_ballistic_conductance_per_fOhm_m2": 0.565, "percent_of_channels_reflected": 45.5, "change_in_the_resistance_on_every_other_k_point_percent": -1.4}, "PBEsol": {"specific_resistance_fOhm_m2": 1.39, "conductance_per_fOhm_m2": 0.325, "perfect_crystal's_ballistic_conductance_per_fOhm_m2": 0.592, "percent_of_channels_reflected": 45.1, "change_in_the_resistance_on_every_other_k_point_percent": -1.2}, "LAK": {"specific_resistance_fOhm_m2": 1.57, "conductance_per_fOhm_m2": 0.2948, "perfect_crystal's_ballistic_conductance_per_fOhm_m2": 0.55, "percent_of_channels_reflected": 46.4, "change_in_the_resistance_on_every_other_k_point_percent": -2.4}}, "range_across_methods_as_percent_of_their_mean": 12.4, "what_it_adds_to_a_via_of_10_by_10_nm_in_r²SCAN_ohm": 14.8}, "adhesion": {"the weakest cut": {"work_of_separation_J_m2": {"r²SCAN": 2.0, "PBEsol": 2.04, "RPBE": 1.35}, "F_atoms_on_each_half": {"lower": 0, "upper": 5}, "outer_layers_of_each_relaxed_half_ending_at_its_face": {"lower": "6 Al + 4 Ni / 6 Al + 4 Ni / 6 Al + 5 Ni", "upper": "6 Al + 4 Ni / 6 Al + 5 F + 2 Ni (over 1.7 Å)"}, "work_functions_of_the_parted_faces_in_r²SCAN_eV": {"lower half": 4.76, "upper half": 4.46}}}, "other_low_forms": [{"r²SCAN_energy_over_the_given_form_J_m2": 0.018, "r²SCAN_specific_resistance_fOhm_m2": 1.5}, {"r²SCAN_energy_over_the_given_form_J_m2": 0.021, "r²SCAN_specific_resistance_fOhm_m2": 2.66}], "with_copper_for_comparison": {"Cu(111) | about 7.5 F atoms per nm² | Cu(111)": {"specific_resistance_fOhm_m2": {"r²SCAN": 1.11, "PBEsol": 1.05, "LAK": 1.14}, "work_of_separation_J_m2": {"r²SCAN": 1.47, "PBEsol": 1.47, "RPBE": 0.62}, "notes": ["On parting, 1 Cu of the leads moved by over 1 Å (up to 2.7), and the work includes whatever that rebuilding gains."]}}, "bonds_and_charges_in_r²SCAN": {"F": {"its_atoms": {"F": {"atoms": 5}}, "their_neighbours": {"F-F": {"shortest_A": 2.29}, "F-Al": {"shortest_A": 1.8, "within_2.14_A": {"for_each_atom": 2.2, "mean_A": 1.87}}, "F-Ni": {"shortest_A": 2.99}}, "the_leads'_atoms_within_its_range_of_heights": {"Ni": {"atoms": 2}, "Al": {"atoms": 6}}, "the_leads'_atoms_that_it_touches_beyond_that_range": {"Al": {"atoms": 4}}}, "the leads' deeper relaxed planes": {"lower Ni2Al3": {"Ni": {"atoms": 9}, "Al": {"atoms": 11}}, "upper Ni2Al3": {"Ni": {"atoms": 9}, "Al": {"atoms": 12}}}}, "notes": ["From the bottom up, the repeat's layers of atoms around the F are 6 Al + 4 Ni / 6 Al + 5 Ni / 6 Al + 3 F + 2 Ni (over 1.3 Å) / 2 F / 6 Al + 4 Ni / 6 Al + 5 Ni, with 2.0, 2.0, 1.4, 0.8 and 2.0 Å between their mean heights. The plane there that the fewest bonds between the leads' atoms cross has 66% as many as in the lower crystal, counting a bond as fading from 2.5 to 2.79 Å."], "structure": {"about": "The relaxed slab. Its first 20 atoms and its next 20 are perfect crystal, which the lower and the upper lead continue.", "cell_A": [[8.4747, 0.0, 0.0], [2.8852, 7.9684, 0.0], [0.0, 0.0, 34.0]], "atoms_A": [["Ni", 2.302, 0.746, 8.503], ["Ni", 7.982, 4.73, 8.503], ["Ni", 9.058, 7.223, 8.503], ["Ni", 3.378, 3.239, 8.503], ["Al", 6.59, 6.713, 8.503], ["Al", 9.385, 2.729, 8.503], ["Al", 4.769, 1.255, 8.503], ["Al", 1.975, 5.239, 8.503], ["Al", 0.0, 0.0, 8.503], ["Al", 5.68, 3.984, 8.503], ["Ni", 10.822, 6.722, 6.5], ["Ni", 5.142, 2.738, 6.5], ["Ni", 6.218, 5.231, 6.5], ["Ni", 0.538, 1.246, 6.5], ["Al", 3.75, 4.721, 6.5], ["Al", 6.545, 0.737, 6.5], ["Al", 4.815, 7.231, 6.5], ["Al", 7.609, 3.247, 6.5], ["Al", 8.52, 5.976, 6.5], ["Al", 2.84, 1.992, 6.5], ["Al", 8.632, 5.959, 22.746], ["Al", 2.952, 1.975, 22.746], ["Al", 3.862, 4.704, 22.746], ["Al", 6.657, 0.72, 22.746], ["Al", 4.926, 7.214, 22.746], ["Al", 7.721, 3.23, 22.746], ["Ni", 2.459, 6.705, 22.746], ["Ni", 5.253, 2.721, 22.746], ["Ni", 6.33, 5.213, 22.746], ["Ni", 0.65, 1.229, 22.746], ["Al", 5.792, 3.967, 24.749], ["Al", 2.997, 7.951, 24.749], ["Al", 1.022, 2.712, 24.749], ["Al", 6.702, 6.696, 24.749], ["Al", 2.086, 5.222, 24.749], ["Al", 4.881, 1.238, 24.749], ["Ni", 8.093, 4.713, 24.749], ["Ni", 2.413, 0.728, 24.749], ["Ni", 3.49, 3.221, 24.749], ["Ni", 9.17, 7.206, 24.749], ["Ni", 8.928, 1.355, 14.508], ["Ni", 7.204, 2.011, 16.599], ["Ni", 5.187, 2.669, 14.618], ["Ni", 7.066, 1.989, 12.599], ["Al", 4.86, 1.319, 16.691], ["Al", 6.591, 0.553, 14.623], ["Al", 3.66, 4.468, 14.548], ["Al", 0.07, -0.005, 16.666], ["Al", 7.595, 3.43, 14.592], ["Al", 4.813, 7.46, 14.483], ["Ni", 8.019, 4.695, 12.477], ["Ni", 2.305, 0.782, 12.522], ["Ni", 3.364, 3.247, 12.503], ["Ni", 9.069, 7.201, 12.542], ["Al", 9.415, 2.74, 12.525], ["Al", 6.68, 6.756, 12.398], ["Al", 1.881, 5.143, 12.184], ["Al", 4.722, 1.236, 12.588], ["Al", 5.685, 3.953, 12.533], ["Al", 8.454, 0.0, 12.519], ["Ni", 5.175, 2.713, 10.548], ["Ni", 10.837, 6.719, 10.504], ["Ni", 0.519, 1.254, 10.531], ["Ni", 6.208, 5.244, 10.555], ["Al", 6.525, 0.706, 10.483], ["Al", 3.813, 4.718, 10.459], ["Al", 7.629, 3.273, 10.463], ["Al", 4.808, 7.251, 10.519], ["Al", 2.845, 1.992, 10.494], ["Al", 8.492, 6.009, 10.46], ["Al", 5.733, 4.01, 16.659], ["Al", 2.77, 2.073, 14.554], ["Al", 8.702, 5.911, 14.614], ["Al", 6.865, 6.636, 16.892], ["Al", 1.934, 5.104, 16.924], ["Al", 1.092, 2.596, 16.622], ["Ni", 8.046, 4.648, 16.687], ["Ni", 7.275, 7.957, 18.839], ["Ni", 3.472, 3.258, 16.639], ["Ni", 9.115, 7.28, 16.802], ["Al", 2.874, 1.989, 18.633], ["Al", 8.663, 5.886, 18.785], ["Al", 6.701, 0.736, 18.779], ["Al", 3.859, 4.678, 18.718], ["Al", 7.731, 3.259, 18.73], ["Al", 4.855, 7.194, 18.889], ["Ni", 5.221, 2.68, 18.689], ["Ni", 2.461, 6.696, 18.709], ["Ni", 0.607, 1.201, 18.684], ["Ni", 6.296, 5.26, 18.711], ["Al", 0.095, 0.008, 20.757], ["Al", 5.772, 3.967, 20.724], ["Al", 6.707, 6.659, 20.833], ["Al", 1.017, 2.698, 20.717], ["Al", 4.9, 1.295, 20.813], ["Al", 2.094, 5.224, 20.739], ["Ni", 2.459, 0.735, 20.709], ["Ni", 8.09, 4.683, 20.753], ["Ni", 9.143, 7.218, 20.727], ["Ni", 3.464, 3.222, 20.727], ["F", 2.091, 5.376, 14.957], ["F", 4.091, 6.657, 15.959], ["F", 6.038, 7.883, 15.876], ["F", 6.204, 6.343, 14.186], ["F", 3.971, 6.028, 13.7]]}, "run_times": ["r²SCAN relaxation of a bulk crystal, in our DFT code (5 atoms): 45 s on 16 vCPUs (Intel Xeon).", "r²SCAN relaxation of the bulk crystals on their common plane lattice, in our DFT code (5 atoms): 31 s on 16 vCPUs (AMD EPYC).", "search for the stack's forms with the learned potentials PET-MAD-XS and PET-MAD, 7 runs (105 atoms): 1,475 to 3,288 s each on 16 vCPUs (AMD EPYC, Intel Xeon).", "r²SCAN relaxation of the stack, in our DFT code, 14 runs (100 to 110 atoms): 127 to 551 s each on 16 vCPUs (AMD EPYC, Intel Xeon).", "r²SCAN single point of a strained bulk crystal, in our DFT code (5 atoms): 81 s on 16 vCPUs (AMD EPYC).", "r²SCAN single point, in our DFT code, 5 runs (41 to 105 atoms): 519 to 2,404 s each on 16 vCPUs (AMD EPYC, AMD EPYC 9755, Intel Xeon).", "search for the weakest cut with the learned potentials PET-MAD-XS and PET-MAD, 2 runs (105 atoms): 357 to 396 s each on 16 vCPUs (AMD EPYC, Intel Xeon).", "r²SCAN relaxation of one of the parted halves, in our DFT code, 12 runs (41 to 64 atoms): 58 to 196 s each on 16 vCPUs (AMD EPYC, Intel Xeon).", "PBEsol relaxation of a bulk crystal, in our DFT code (5 atoms): 71 s on 16 vCPUs (Intel Xeon).", "PBEsol single point, in our DFT code, 3 runs (41 to 105 atoms): 151 to 878 s each on 16 vCPUs (AMD EPYC, Intel Xeon).", "RPBE relaxation of a bulk crystal, in our DFT code (5 atoms): 48 s on 16 vCPUs (Intel Xeon).", "RPBE single point, in our DFT code, 3 runs (41 to 105 atoms): 141 to 552 s each on 16 vCPUs (AMD EPYC).", "r²SCAN transmission in our DFT code, 3 runs (205 atoms): 105 to 117 s each on one H100.", "PBEsol transmission in our DFT code (205 atoms): 66 s on one H100.", "LAK transmission in our DFT code (205 atoms): 117 s on one H100."]}